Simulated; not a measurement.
{"formula": "Sc2Zr3", "space_group": "R-3m", "property": "orbital make-up of the electronic states", "method": {"name": "r²SCAN, with Löwdin's projections of the states", "program": "our DFT code", "known_error": "In our tests on 61 crystals, our DFT code and VASP agreed within 0.05 eV on a centre and 1 point on a share nine times in ten, but another choice of orbitals often changes a share by 10 to 60% of itself, and typically moves a centre by 0.1 eV, or by 0.3 for an early metal's d and 0.7 for a metal's p."}, "notes": ["Our DFT code projects the states on free atoms' orbitals, made orthogonal by Löwdin's method, and our own script averages over energy, so counts and shares are approximate.", "A shell's centre is the mean energy of the middle 80% of its filled states, over all its element's atoms, and its marks are the means around their 10% and 90% points. Its count includes its share of the bonds, so a formally empty shell has one too.", "Energies are from the Fermi level, and states are counted down to −17 eV. A shell may have gaps between its marks, so its centre is a mean and needn't be a level. Weight in a distant band can pull a mark far out, and the centre too.", "Densities of states are of both spins, and are converged to about 5%, except beside narrow peaks and in dips. Those at the Fermi level are averaged over about 0.1 eV, so beside a steep edge they take in its tail.", "The rest of the states lies in shells that aren't named, such as most elements' outer s, or in no orbital, as between the atoms. Most metals' empty p shells aren't projected on, so their neighbours' counts and shares take in part of that weight.", "The d shell of Sc is wide enough to take in part of the neighbours' states, so its weight in the filled states and at the Fermi level can be too high.", "The remaining notes are on the crystal's structure and ground state.", "Another structure of this formula, one from our own calculations in space group P-1, lies 76 meV per atom below the crystal."], "caution": "The crystal's structure or ground state is in some doubt; see the notes after the results.", "structure": {"cell": {"a": 3.218, "c": 39.778}, "sites": [["Sc", "6c", 0, 0, 0.4], ["Zr", "3a", 0, 0, 0], ["Zr", "6c", 0, 0, 0.1987]], "relaxed_in": "r²SCAN", "starting_structure": "a calculated one from the Alexandria database"}, "values": {"filled_shells": {"Sc 3d": {"electrons_per_atom": 1.8, "centre_eV": -1.0, "lower_mark_eV": -2.3, "upper_mark_eV": -0.2}, "Zr 4d": {"electrons_per_atom": 3.2, "centre_eV": -1.3, "lower_mark_eV": -2.5, "upper_mark_eV": -0.2}}, "states_at_the_fermi_level_per_eV_per_atom": 1.39, "mean_states_per_eV_per_atom_in_ranges_from_the_fermi_level": {"−1.5 to 0 eV": 1.24, "−0.3 to 0 eV": 1.45, "0 to 0.3 eV": 1.35, "0 to 1.5 eV": 1.43}, "shares_at_the_fermi_level_percent": {"Zr 4d": 55, "Sc 3d": 30, "the rest": 15}, "states_at_the_fermi_level_per_eV_per_atom_of_its_element": {"Sc 3d": 1.03, "Zr 4d": 1.28}}, "ground_state": {"method": "r²SCAN", "program": "our DFT code", "energy_above_hull_meV_per_atom": 90, "magnetic_order": "antiferromagnetic"}, "notes_on_the_results": {"notes": ["Within 1.5 eV of the Fermi level the density of states, per eV and atom and averaged over about 0.1 eV, is highest (1.55) at +0.90 eV. Within 1.5 eV of the Fermi level it is lowest (1.07) at −0.40 eV.", "The remaining notes are on the crystal's structure and ground state.", "DFT often gives a metal weak moments that the real one lacks, so this one's may not be real."]}, "run_times": {"this_property": ["Our DFT code, r²SCAN single point with density of states (5 atoms, 13×13×13 k-mesh, 24×24×24 k-mesh for the density of states, spin-polarised): 6.4 min on 16 vCPUs (AMD EPYC)."]}}